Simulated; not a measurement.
{"formula": "MnGeAs2", "space_group": "I-42d", "property": "the gap in a hybrid made for molecules, with unscreened exchange at long range", "method": {"name": "a long-range corrected hybrid, starting from the crystal as relaxed in r²SCAN", "program": "dft", "settings": {"hybrid": "LC-wPBE"}, "run_in": "LC-ωPBE", "as_run": ["The DFT code calculated the crystal as relaxed in r²SCAN, with no atom moved and in its magnetic order, in LC-ωPBE, which has no exact exchange at short range and 100% at long range, on PBE."], "in_general": "CAM-B3LYP (Yanai et al., 2004) and LC-ωPBE (Vydrov and Scuseria, 2006) lack a crystal's screening. Spin–orbit coupling and zero-point motion are left out. Allowing for those, in our tests CAM-B3LYP's gaps were 1 to 3 eV too wide in semiconductors and main-group oxides, and LC-ωPBE's 4 to 5, reaching 5 and 7 with partly filled d shells. CAM-B3LYP was within about 1 eV in alkali halides and alkaline-earth fluorides. The DFT code gives the levels and the moments. Our own scripts find the band edges, taking levels between the k-mesh's points from a like hybrid of shorter range."}, "notes": ["The DFT code calculated the crystal as relaxed in r²SCAN, with no atom moved and in its magnetic order, in LC-ωPBE, which has no exact exchange at short range and 100% at long range, on PBE."], "structure": {"cell": {"a": 5.823, "c": 11.066}, "sites": [["Mn", "4a", 0, 0, 0], ["Ge", "4b", 0, 0, 0.5], ["As", "8d", 0.2619, 0.25, 0.125]], "relaxed_in": "r²SCAN", "starting_structure": "a calculated one from the Alexandria database"}, "values": {"band_gap_by_LC-ωPBE_in_eV": 5.96}, "notes_on_the_results": {"notes": ["Band gap (LC-ωPBE): 5.96 eV, indirect, from Γ to the zone-boundary point k = (0, 0, 1). The least direct gap is 6.24 eV, at a point near k = (0, 0, 0.15). r²SCAN's own gap is 1.08 eV, and its least direct gap is 1.41 eV. Here k is in the reciprocal axes of the conventional cell.", "Moments in LC-ωPBE: Mn 4.28 (4.09 before) μB, with a net moment of 0.00 μB per formula unit."]}, "run_times": {"this_calculation": ["LC-ωPBE single point (8 atoms, 75 k-points, spin-polarised): 2.3 min on 16 vCPUs (Intel Xeon).", "The DFT code, double-range-separated hybrid single point with band energies (8 atoms, 75 k-points, bands at 6 k-points, spin-polarised): 3.4 min on 16 vCPUs (Intel Xeon).", "Together these used 91 vCPU-minutes."]}}